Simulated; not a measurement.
{"formula": "LaCu4Au8", "space_group": "I4/mmm", "property": "plasma frequency and Fermi velocity", "method": {"name": "r²SCAN", "program": "The DFT code and BoltzTraP2 26.3.1", "known_error": "In our tests on 28 metals, its plasma frequencies missed the measured ones by 13% in the median and were mostly too high, most of all in the magnets Fe and FeSn, at 1.7 and 2.6 times the measured."}, "notes": ["BoltzTraP2 interpolated the bands from 714 irreducible k-points. The sums over the Fermi surface are at 300 K, without spin–orbit coupling. The plasma frequency is Drude's, unscreened. All electrons are taken to have one mean free path λ, which isn't calculated. Correlations that make electrons heavier are left out."], "values": {"plasma_frequency_eV": 4.66, "rms_fermi_velocity_1e5_m_per_s": 7.24, "resistivity_times_mean_free_path_1e-16_ohm_m2": 17.2, "lowest_plasma_frequency_eV": 3.96, "highest_plasma_frequency_eV": 4.98, "resistivity_times_mean_free_path_along_best_axis_1e-16_ohm_m2": 15.6, "resistivity_times_mean_free_path_along_worst_axis_1e-16_ohm_m2": 21.4}, "structure": {"cell": {"a": 9.143, "c": 5.293}, "sites": [["La", "2a", 0, 0, 0], ["Cu", "8f", 0.25, 0.25, 0.25], ["Au", "8i", 0.3402, 0, 0], ["Au", "8j", 0.2787, 0.5, 0]], "relaxed_in": "r²SCAN", "starting_structure": "a calculated one from the Alexandria database"}, "ground_state": {"method": "r²SCAN", "program": "dft", "energy_above_hull_meV_per_atom": 0, "magnetic_order": "none"}, "notes_on_the_results": {"notes": ["The plasma frequency is 4.98 eV in the ab plane and 3.96 along c, with a root mean square of 4.66. On their own k-mesh, these sums have 0.27 states per eV and atom at the Fermi level.", "The resistivity times λ is 15.6 × 10⁻¹⁶ Ω m² in the ab plane and 21.4 along c, with a harmonic mean of 17.2."]}, "run_times": {"this_property": ["r²SCAN single point with band energies (13 atoms, 180 k-points, bands at 42 k-points): 22 s on 4 vCPUs (AMD EPYC).", "r²SCAN single point with band energies, 6 runs (13 atoms, 180 k-points): from 13 s (bands at 110 k-points) to 42 s (bands at 714 k-points) on 16 vCPUs (AMD EPYC), summing to 2.8 min.", "BoltzTraP2, band interpolation and Boltzmann transport, 4 runs (13 atoms, 6 bands): from 8 s (42 irreducible k-points) to 13 s (714 irreducible k-points) on 4 vCPUs (AMD EPYC), summing to 37 s.", "Together these used 49 vCPU-minutes."]}}